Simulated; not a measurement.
{"formula": "CuMn5Te8", "space_group": "F-43m", "property": "relaxed structure and formation energy", "method": {"name": "r²SCAN+rVV10", "program": "dft"}, "notes": ["A learned potential took the relaxation's first steps, and DFT finished it. No distortion of lower symmetry was looked for, except any that an order of spins or orbitals brings, so the crystal may be unstable against one.", "The values with spin–orbit coupling rest on a further run, with no atom moved and the spins started along c. All the others leave it out.", "The hull is built from a list of measured and predicted phases of these elements, in the same method. Most of those were relaxed by a learned potential and then loosely by DFT, which in a few left the potential's cell as it was.", "In our tests the cohesive energies of 22 transition metals missed by 0.4 eV per atom on average, and a compound carries its elements' errors in proportion.", "The states at the Fermi level are averaged over about 0.1 eV.", "A label such as Mn1 counts that element's sites, in the structure's order.", "The formation energy is relative to fcc Cu, antiferromagnetic δ-Mn (lower in r²SCAN+rVV10 than its usual form) and trigonal Te.", "Our list of phases has no other structure of this formula, so none was compared.", "r²SCAN+rVV10 can give a metal moments that are too large, or that the real one lacks, and can choose the wrong order.", "r²SCAN's large moments on Mn made several metals' volumes over 5% too large in our tests."], "caution": "Some of these results are doubtful; see the notes after them.", "values": {"formation_energy_eV_per_atom": -0.411, "energy_above_hull_meV_per_atom": 27, "cohesive_energy_eV_per_atom": 3.37, "band_gap_eV": 0.0, "states_at_fermi_level_per_eV_per_atom": 0.36, "unenhanced_sommerfeld_coefficient_mJ_per_K2_per_mol_of_atoms": 0.84, "density_g_per_cm3": 6.06, "volume_Å3_per_atom": 26.58, "magnetic_order": "ferromagnetic", "kind_of_order_is_decided_in_this_method": true, "net_moment_μB_per_formula_unit": 20.0, "formation_energy_with_spin_orbit_eV_per_atom": -0.407, "band_gap_with_spin_orbit_eV": 0.0, "states_at_fermi_level_with_spin_orbit_per_eV_per_atom": 0.37, "dimensions_of_bonding": 3, "is_polar": false, "nearest_neighbours_Å": {"Cu–Te": 2.56, "Mn–Te": 2.64}, "neighbours": {"Cu": "4 Te at 2.56 Å [CuTe₄ tetrahedron]", "Mn1": "4 Te at 2.64 Å [MnTe₄ tetrahedron]", "Mn2": "6 Te (3 at 2.77 and 3 at 2.80 Å) [MnTe₆ octahedron, angles 84 to 93°]", "Te1": "4 Mn (1 at 2.64 and 3 at 2.80 Å)", "Te2": "1 Cu at 2.56 Å and 3 Mn at 2.77 Å"}, "shortest_distances_of_other_pairs_Å": {"Mn–Mn": 3.94}, "lowest_mixture_of_other_formulas": [{"formula": "CuMn2Te4", "space_group": "Fd-3m", "share_of_atoms": 0.5, "formation_energy_eV_per_atom": -0.376, "structure_is_by_analogy": true}, {"formula": "MnTe", "space_group": "P4/nmm", "share_of_atoms": 0.286, "formation_energy_eV_per_atom": -0.568, "structure_is_from": "our own calculations"}, {"formula": "MnTe2", "space_group": "P-3m1", "share_of_atoms": 0.214, "formation_energy_eV_per_atom": -0.41, "structure_is_by_analogy": true}], "energy_above_that_mixture_meV_per_atom": 27}, "structure": {"cell": {"a": 11.418}, "sites": [["Cu", "4a", 0, 0, 0], ["Mn", "4c", 0.25, 0.25, 0.25], ["Mn", "16e", 0.628, 0.628, 0.628], ["Te", "16e", 0.3836, 0.3836, 0.3836], ["Te", "16e", 0.8703, 0.8703, 0.8703]], "relaxed_in": "r²SCAN+rVV10", "before_relaxation": {"source": "a calculated one from the Alexandria database", "space_group": "F-43m", "cell": {"a": 11.439}, "sites": [["Cu", "4a", 0, 0, 0], ["Mn", "4c", 0.25, 0.25, 0.25], ["Mn", "16e", 0.6283, 0.6283, 0.6283], ["Te", "16e", 0.3842, 0.3842, 0.3842], ["Te", "16e", 0.8692, 0.8692, 0.8692]]}}, "notes_on_the_results": {"notes": ["Through its 4 Te, Cu shares corners with 12 Mn. Through its 4 Te, Mn1 shares corners with 12 Mn (Mn–Te–Mn 121°). Through its 6 Te, Mn2 shares edges with 6 Mn, and corners with 3 Cu and 3 Mn (Mn–Te–Mn 121°).", "The MnTe in the mixture lies 12 meV per atom below its usual form, which is in space group P6_3/mmc (COD 1537607).", "The MnTe₂ in the mixture lies 5 meV per atom below a measured form, which is in space group Pa-3 (COD 1011352).", "The relaxed crystal is itself among the listed phases, one from Alexandria.", "The Mn ions lie on a symmetry axis and, by a rough count from the net moment, may have their d level partly filled, and no run started from a Jahn–Teller distortion that alternates from ion to ion. So r²SCAN+rVV10 could have missed a gap that needs such a distortion, or an order of the orbitals or charges."], "on_the_method": {"known_error": "On compounds with a large volume per atom in our tests, it missed measured formation enthalpies by 0.06 eV per atom and volumes by 1.7% on average. Its competing phases and elements may have used any of our builds. Put on one zero, their energies agreed within 0.13 meV per atom in nine of ten, but about one magnetic run in fifty ended in another state."}}, "run_times": {"relaxation_and_ground_state": ["The learned potential PET-OMat, first guess at the structure, which DFT may not use (14 atoms): 13 s on 4 vCPUs (AMD EPYC).", "r²SCAN+rVV10 single point, 5 runs (14 atoms, spin-polarised): from 17 s (3×3×3 k-mesh) to 27 s (128 k-points, light settings) on 4 vCPUs (AMD EPYC), summing to 2.0 min.", "r²SCAN+rVV10 single point, 10 runs (spin-polarised): from 12 s (14 atoms, 6×6×6 k-mesh) to 52 s (28 atoms, 54 k-points, light settings) on 16 vCPUs (AMD EPYC), summing to 4.7 min.", "r²SCAN+rVV10 relaxation, 2 runs (14 atoms, 5×5×5 k-mesh, spin-polarised): 16 s (4 steps) and 17 s (5 steps) on 16 vCPUs (AMD EPYC).", "r²SCAN+rVV10 single point with band energies, 2 runs (14 atoms, 6×6×6 k-mesh, spin-polarised): 17 s (bands at 2 k-points) and 29 s (bands at 29 k-points) on 16 vCPUs (AMD EPYC).", "r²SCAN+rVV10 single point with density of states (14 atoms, 4×4×4 k-mesh, 8×8×8 k-mesh for the density of states, spin-polarised): 18 s on 16 vCPUs (AMD EPYC).", "r²SCAN+rVV10+SOC single point with density of states (14 atoms, 4×4×4 k-mesh, 8×8×8 k-mesh for the density of states): 75 s on 16 vCPUs (AMD EPYC).", "Together these used 2.2 vCPU-hours."]}}